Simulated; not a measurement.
{"formula": "Na2ZrGeTe4", "space_group": "P2/m", "property": "effective masses", "method": {"name": "r²SCAN+rVV10 without spin–orbit coupling or phonons, as the bare bands' conductivity masses, averaged over each edge's carriers at 300 K", "program": "The DFT code and BoltzTraP2 26.3.1"}, "notes": ["A carrier's mass is the harmonic mean over directions.", "The distance to the next band is the least at one k-point, among the states within 0.1 eV of the edge.", "Spin–orbit coupling on its heavy atoms can change the masses markedly.", "Coordinates of k are in the reciprocal axes of the conventional cell."], "caution": "Some of these results are doubtful; see the notes after them.", "structure": {"cell": {"a": 7.421, "b": 4.219, "c": 7.689, "beta": 107.69}, "sites": [["Na", "1a", 0, 0, 0], ["Na", "1e", 0.5, 0.5, 0], ["Zr", "1f", 0, 0.5, 0.5], ["Ge", "1g", 0.5, 0, 0.5], ["Te", "2m", 0.2387, 0, 0.7203], ["Te", "2n", 0.2537, 0.5, 0.2786]], "relaxed_in": "r²SCAN+rVV10", "starting_structure": "a calculated one from the Alexandria database"}, "values": {"electron_mass_mₑ": 0.46, "electron_masses_by_direction_mₑ": {"along b": 0.19, "along [101]": 0.81, "at 2° from [10−1]": 13}, "electron_density_of_states_mass_mₑ": 1.0, "effective_density_of_conduction_states_at_300_K_per_cm3": 2.6e+19, "conduction_bottom_at": "Γ", "distance_to_the_next_conduction_band_eV": 0.85, "hole_mass_mₑ": 0.24, "hole_masses_by_direction_mₑ": {"along a": 0.11, "along b": 0.4, "normal to the ab plane": 0.92}, "hole_density_of_states_mass_mₑ": 0.32, "effective_density_of_valence_states_at_300_K_per_cm3": 4.5e+18, "valence_top_at": "zone-boundary point k = (0, 0.5, 0)", "distance_to_the_next_valence_band_eV": 0.88}, "ground_state": {"method": "r²SCAN+rVV10", "program": "dft", "energy_above_hull_meV_per_atom": 21, "magnetic_order": "none"}, "notes_on_the_results": {"notes": ["The gap of these bands, 0.22 eV, is well under HSE06's with spin–orbit coupling, 0.46, so a light band's mass is probably too light.", "The remaining notes are on the crystal's structure and ground state.", "In r²SCAN+rVV10, a gap as narrow as this crystal's is often half the real one, or less."], "on_the_method": {"known_error": "These bands' gap is far from HSE06's, which our tests don't cover, and a light band's mass can then be off by a factor of two or more."}}, "run_times": {"this_property": ["r²SCAN+rVV10 single point with band energies, 5 runs (8 atoms, 96 k-points): from 8 s (bands at 72 k-points) to 25 s (bands at 258 k-points) on 16 vCPUs, summing to 69 s.", "BoltzTraP2, band interpolation and Boltzmann transport (8 atoms, 2 bands, 590 irreducible k-points): 5 s on 4 vCPUs (AMD EPYC).", "Together these used 19 vCPU-minutes."]}}